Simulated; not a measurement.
{"formula": "BaHf(BO3)2", "space_group": "R-3c", "property": "band gap under pressure", "method": {"name": "r²SCAN, from cells of slightly less and more volume with the shape and atoms relaxed, at 0 K", "program": "dft", "known_error": "In our tests of r²SCAN on nine mostly stiff crystals without moments, the gap's dE/d ln V was on average 1.0 eV from the measured one and its dE/dP 7 meV per GPa, though a soft crystal's error per GPa can be many times that."}, "notes": ["The slopes leave out spin–orbit coupling, which can change them.", "The remaining notes are on the crystal's structure and ground state.", "The gap in r²SCAN is typically 20 to 30% too narrow, by our tests."], "caution": "Some of these results are doubtful; see the notes after them.", "structure": {"cell": {"a": 5.155, "c": 33.951}, "sites": [["Ba", "6a", 0, 0, 0.25], ["Hf", "6b", 0, 0, 0], ["B", "12c", 0, 0, 0.1312], ["O", "36f", 0.0334, 0.4594, 0.2971]], "relaxed_in": "r²SCAN", "starting_structure": "a measured one from the Crystallography Open Database"}, "values": {"gap_slope_with_pressure_meV_per_GPa": -4.4, "gap_slope_with_log_volume_eV": 0.38, "least_direct_gap_slope_with_log_volume_eV": 0.38, "hydrostatic_bulk_modulus_GPa": 87.7}, "ground_state": {"method": "r²SCAN", "program": "dft", "energy_above_hull_meV_per_atom": 0, "band_gap_eV": 5.4, "band_gap_with_spin_orbit_eV": 5.38, "magnetic_order": "none"}, "notes_on_the_results": {"notes": ["With 2% less and more volume (steps of 0.02 in ln V), and the shape and atoms relaxed, the pressure changes by +1.83 and −1.68 GPa, which is a bulk modulus of 87.7 GPa. Each 1% of volume changes a by 0.09% and c by 0.81%.", "The r²SCAN gap changes by −10 meV when squeezed and by +6 meV when stretched, so dE/d ln V is 0.38 eV and dE/dP is −4.4 meV per GPa.", "The gap stays direct, so the least direct gap has nearly the same slope.", "A slope of under 1 eV in the volume is within the method's error, so even its sign is unsure.", "The remaining notes are on the crystal's structure and ground state.", "The crystal's relaxation began in space group R3c with 20 atoms in the primitive cell, and ended within 0.03 Å of the higher symmetry of space group R-3c."]}, "run_times": {"this_property": ["r²SCAN relaxation in a fixed cell, 5 runs (20 atoms, 196 k-points): from 10 s (1 step) to 2.1 min (7 steps) on 16 vCPUs, summing to 3.8 min.", "r²SCAN single point with band energies, 3 runs (20 atoms, 49 k-points, bands at 25 k-points): 20 to 21 s each on 4 vCPUs (AMD EPYC), summing to 62 s.", "Together these used 64 vCPU-minutes."]}}